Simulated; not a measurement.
{"formula": "Y2Bi2O7", "space_group": "Cm", "property": "dielectric response", "method": {"name": "r²SCAN perturbation theory, at 0 K", "program": "dft", "known_error": "In our tests of r²SCAN on salts of Pb or Bi, without spin–orbit coupling, no electronic permittivity under 10 was compared with a measurement."}, "notes": ["r²SCAN can greatly overstate the polar distortion of a salt of Pb or Bi, and the frequencies and the static permittivity may then be well off.", "The indices and the reflectance, at normal incidence, hold well below the gap and above the vibrations, and the polarisability is by Clausius and Mossotti's relation. A single permittivity is a mean over directions, and the single index and the reflectance follow from the mean electronic permittivity. The principal indices are listed lowest first, and the birefringence is their spread.", "Tensors have x along a and y in the plane of a and b, and a Born tensor is that of the atom at its site's listed position, with a row for each direction of the field. An element's sites are numbered in the structure's order.", "The listed frequencies are harmonic, at Γ and transverse, with each degenerate set given once. Stability away from Γ wasn't calculated.", "The remaining notes are on the crystal's structure and ground state.", "The gap in r²SCAN is typically 20 to 30% too narrow, by our tests."], "caution": "Some of these results are doubtful; see the notes after them.", "values": {"static_permittivity": null, "electronic_permittivity": 5.08, "ionic_permittivity": null, "refractive_index": 2.25, "principal_refractive_indices": [2.187, 2.255, 2.32], "birefringence": 0.133, "reflectance_below_the_gap": 0.149, "electronic_polarisability_Å3_per_formula_unit": 21.9, "static_permittivity_tensor": null, "electronic_permittivity_tensor": [[5.32, 0, -0.12], [0, 4.78, 0], [-0.12, 0, 5.14]], "born_charges_e": [{"site": "Y", "mean": 4.06, "tensor": [[4.17, -0.35, -0.08], [0.03, 3.56, -0.12], [-0.15, -0.34, 4.46]]}, {"site": "Bi1", "mean": 4.5, "tensor": [[4.61, 0, 0.1], [0, 4.8, 0], [0.11, 0, 4.09]]}, {"site": "Bi2", "mean": 3.95, "tensor": [[4.46, 0, -1.03], [0, 4.39, 0], [-0.88, 0, 3.01]]}, {"site": "O1", "mean": -2.33, "tensor": [[-2.82, 0, 0.18], [0, -2.0, 0], [0.41, 0, -2.18]]}, {"site": "O2", "mean": -2.16, "tensor": [[-2.12, 0, -0.11], [0, -2.13, 0], [-0.36, 0, -2.21]]}, {"site": "O3", "mean": -2.37, "tensor": [[-2.58, 0, 0.14], [0, -2.09, 0], [0.37, 0, -2.45]]}, {"site": "O4", "mean": -2.58, "tensor": [[-2.7, -0.39, 0.19], [-0.18, -2.62, 1.01], [-0.01, 0.75, -2.44]]}, {"site": "O5", "mean": -2.27, "tensor": [[-2.24, -0.25, 0.25], [-0.22, -2.43, 0.59], [0.33, 0.22, -2.15]]}], "infrared_active_frequencies_cm-1": [31, 80, 102, 111, 136, 155, 166, 170, 195, 197, 217, 221, 239, 260, 280, 283, 298, 327, 373, 382, 389, 412, 477, 511, 547, 552, 574, 601, 605, 624], "permittivity_that_each_adds": null, "other_optical_frequencies_cm-1": [], "highest_polar_longitudinal_frequency_cm-1": 645}, "structure": {"cell": {"a": 7.387, "b": 8.129, "c": 5.318, "beta": 96.14}, "sites": [["Y", "4b", 0, 0.2359, 0], ["Bi", "2a", 0.2248, 0, 0.5027], ["Bi", "2a", 0.7373, 0, 0.5279], ["O", "2a", 0.0187, 0, 0.7469], ["O", "2a", 0.4362, 0, 0.7855], ["O", "2a", 0.9793, 0, 0.25], ["O", "4b", 0.2319, 0.2996, 0.7819], ["O", "4b", 0.2924, 0.1912, 0.278]], "relaxed_in": "r²SCAN", "starting_structure": "a calculated one from the Alexandria database"}, "ground_state": {"method": "r²SCAN", "program": "dft", "energy_above_hull_meV_per_atom": 79, "magnetic_order": "none"}, "notes_on_the_results": {"notes": ["The static permittivity is too unsure to count as a result. It rests on a polar vibration so soft, at 31 cm⁻¹, that a small error in the forces would change it by more than a fifth. As calculated, the static permittivity would be 69.3 along b, and from 15.4 to 25.0 in the plane of a and c, with a mean of 36.6. The polar vibrations' mean frequency, weighted by what each adds and taken over inverse squares, is only roughly 41 cm⁻¹.", "The lowest optical vibration's kinetic energy is 57% Bi and 41% O, and the highest one's 99% O.", "In this method a strain lowers the structure's energy, so it is mechanically unstable, and these values are for it undistorted."]}, "run_times": {"this_property": ["r²SCAN DFPT Γ-point phonons, permittivity and Born charges with their ground state (11 atoms, 96 k-points, further k-points of its own for the field's response): 37 s on 16 vCPUs (AMD EPYC).", "r²SCAN DFPT Γ-point phonons with their ground state (11 atoms, 392 k-points): 87 s on 16 vCPUs (AMD EPYC).", "Together these used 33 vCPU-minutes."]}}